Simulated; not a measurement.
{"material": "ZrSe₂ on WSe₂", "family": "stacked monolayers of transition-metal dichalcogenides", "design": {"first": "WSe2", "second": "ZrSe2"}, "what": "The band offsets of one monolayer on another. The barrier for an electron is the second sheet's conduction edge less the first's, and for a hole the first's valence edge less the second's. Where a sheet's two faces are of different elements, the one named last faces the other sheet. A polar sheet's free structure may be given either way up. No sheet's stability was tested. Structures are Cartesian, in Å.", "method": "The programs are VASP 6.6.1 (our patched build r9) and our DFT code, both without spin polarisation. Each free sheet is relaxed in r²SCAN+rVV10 in VASP, within its structure type, after a rough relaxation in PBEsol. Its band edges against the vacuum are from HSE06 in VASP, plus a shift by spin–orbit coupling. Its r²SCAN edges, which are given for comparison, are also VASP's, without the coupling. For WSe₂, the spin–orbit shift is from r²SCAN in VASP. For ZrSe₂, the spin–orbit shift is from r²SCAN in VASP. A slightly strained common cell gives the spacing, the binding and the dipole that joining makes, which is added to the offsets. The stack is relaxed in r²SCAN+rVV10 in VASP, with no dipole correction, and then in our DFT code, with a dipole correction, to forces of 0.03 eV/Å. Its binding and dipole are from single points in r²SCAN+rVV10 in our DFT code, with a dipole correction and without spin–orbit coupling. The common cell stands for a twisted or incommensurate stack, on which the spacing and binding depend. The sheets' mixing of states and screening of each other are left out, as are excitons, and an alloy is one ordered cell. The check against measurements used only VASP, with spin–orbit shifts from r²SCAN, so the steps in our DFT code are untested against measurement.", "check_against_measurements": {"summary": "Five measured barriers for electrons, all between dichalcogenides of Mo, W or Pt, were missed by 0.07 eV on average, and the difference between two that share a sheet by 0.13 eV, against 0.29 for predicting no change. Three are differences of excitons' energies that neglect their binding, so are probably too small (Baranowski 2017, Catanzaro 2023, Zhao 2024), one is converted from a valence offset (Li 2021, with Goryca 2019's gaps), and the only one from tunnelling spectra was missed by 0.26 eV (Zhang 2025). No polar sheet, no sheet of Zr, Hf or Pd, and no gap or binding energy was checked.", "properties": {"barrier for electrons": {"bar": "missed, with only five measured junctions and four independent changes, where it asks for six of each (their error in a change was 0.13 eV, against 0.29 for predicting none)", "least_change_taken_as_resolved": "0.3 eV"}}, "failed": {"barrier for holes": "an error in a change of 1.12 eV, against a bar of 0.35 and 1.07 for predicting no change, mostly through three doubtful measurements among nine"}}, "first": {"name": "WSe2", "formula": "WSe2", "structure_type": "trigonal prisms, like MoS₂", "edges_against_the_facing_vacuum_eV": {"r2SCAN": {"valence": -5.308, "conduction": -3.622}, "HSE06": {"valence": -5.493, "conduction": -3.472}, "HSE06_with_spin_orbit_shift": {"valence": -5.248, "conduction": -3.527}}, "edges_in_this_cell's_zone": ["K", "K"], "gap_eV": 1.72, "least_direct_gap_eV": 1.72, "vacuum_rise_from_far_to_facing_side_eV": -0.0, "before_relaxing": {"symbols": ["Se", "W", "Se"], "cell": [[3.3667, 0.0, 0.0], [-1.68335, 2.915648, 0.0], [0.0, 0.0, 17.362545]], "positions": [[-0.0, 1.943765, 7.0], [0.0, 0.0, 8.681272], [-0.0, 1.943765, 10.362545]]}, "relaxed": {"symbols": ["Se", "W", "Se"], "cell": [[3.304491, 0.0, 0.0], [-1.652245, 2.861773, 0.0], [0.0, 0.0, 17.333978]], "positions": [[-0.0, 1.907849, 7.0], [-0.0, 0.0, 8.666989], [-0.0, 1.907849, 10.333978]]}}, "second": {"name": "ZrSe2", "formula": "ZrSe2", "structure_type": "octahedra, like CdI₂", "edges_against_the_facing_vacuum_eV": {"r2SCAN": {"valence": -5.984, "conduction": -5.126}, "HSE06": {"valence": -6.212, "conduction": -4.981}, "HSE06_with_spin_orbit_shift": {"valence": -6.053, "conduction": -4.978}}, "edges_in_this_cell's_zone": ["Γ", "M"], "gap_eV": 1.075, "least_direct_gap_eV": 1.757, "vacuum_rise_from_far_to_facing_side_eV": -0.0, "before_relaxing": {"symbols": ["Se", "Zr", "Se"], "cell": [[3.8896, 0.0, 0.0], [-1.9448, 3.368492, 0.0], [0.0, 0.0, 17.069465]], "positions": [[0.0, 2.245662, 7.0], [0.0, 0.0, 8.534733], [1.9448, 1.122831, 10.069465]]}, "relaxed": {"symbols": ["Se", "Zr", "Se"], "cell": [[3.796468, 0.0, 0.0], [-1.898234, 3.287837, 0.0], [0.0, 0.0, 17.132523]], "positions": [[-0.0, 2.191892, 7.0], [-0.0, 0.0, 8.566262], [1.898234, 1.095946, 10.132523]]}}, "alignment": "type II, with electrons in ZrSe₂ and holes in WSe₂, 0.37 eV apart", "barriers_from_first_into_second_eV": {"electron": -1.346, "hole": 0.701}, "stack": {"principal_strains": [[-0.0025, -0.0025], [0.0025, 0.0025]], "spacing_A": 3.455, "rigid_binding_meV_per_A2": 15.7, "rise_of_second_sheet_by_the_dipole_eV": 0.105, "before_relaxing": {"symbols": ["Se", "W", "Se", "Se", "W", "Se", "Se", "W", "Se", "Se", "W", "Se", "Se", "Zr", "Se", "Se", "Zr", "Se", "Se", "Zr", "Se"], "cell": [[6.59235, 0.0, 0.0], [-3.296175, 5.709142, 0.0], [0.0, 0.0, 23.742501]], "positions": [[-0.0, 1.903048, 7.0], [0.0, 0.0, 8.666989], [-0.0, 1.903048, 10.333978], [-1.648088, 4.757618, 7.0], [-1.648087, 2.854571, 8.666989], [-1.648088, 4.757618, 10.333978], [3.296174, 1.903048, 7.0], [3.296175, 0.0, 8.666989], [3.296174, 1.903048, 10.333978], [1.648087, 4.757618, 7.0], [1.648087, 2.854571, 8.666989], [1.648087, 4.757618, 10.333978], [2.50745, 0.169999, 16.742501], [3.606175, 2.073047, 15.176239], [1.408725, 2.073047, 13.609978], [-0.788725, 2.073047, 16.742501], [0.31, 3.976094, 15.176239], [-1.88745, 3.976094, 13.609978], [2.507449, 3.976094, 16.742501], [0.31, 0.17, 15.176239], [4.7049, 0.17, 13.609978]]}, "relaxed": {"symbols": ["Se", "W", "Se", "Se", "W", "Se", "Se", "W", "Se", "Se", "W", "Se", "Se", "Zr", "Se", "Se", "Zr", "Se", "Se", "Zr", "Se"], "cell": [[6.59235, 0.0, 0.0], [-3.296175, 5.709142, 0.0], [0.0, 0.0, 24.022305]], "positions": [[0.090082, 1.920815, 7.049999], [0.092936, 0.017651, 8.715378], [0.085289, 1.920506, 10.381924], [-1.552167, 4.778625, 7.049855], [-1.557404, 2.875408, 8.716043], [-1.549687, 4.782994, 10.378079], [3.389921, 1.921143, 7.049743], [3.394927, 0.019425, 8.715904], [3.390314, 1.921415, 10.387711], [1.743258, 4.771467, 7.049929], [1.740237, 2.867399, 8.716661], [1.745126, 4.767367, 10.381512], [2.377043, 0.139298, 16.956682], [3.480922, 2.049307, 15.421034], [1.295786, 2.051685, 13.835311], [-0.903923, 2.048089, 16.957298], [0.185411, 3.95229, 15.387799], [-2.017828, 3.939987, 13.839743], [2.378418, 3.961159, 16.957275], [0.184673, 0.146692, 15.38118], [4.573712, 0.156502, 13.835772]]}}, "run_times": ["relaxation in r²SCAN+rVV10, in our DFT code (21 atoms): 57 s on 8 vCPUs (AMD EPYC).", "single point in r²SCAN+rVV10, in our DFT code, 3 runs (9 to 21 atoms): 8 to 26 s each on 8 vCPUs (AMD EPYC, Intel Xeon)."]}